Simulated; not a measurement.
{"formula": "MnTiO3", "space_group": "R-3", "property": "the electronic and static permittivities, Born charges and optical vibrations at Γ", "method": {"name": "the dielectric response, starting from the crystal as relaxed in revPBE+D3", "program": "our DFT code", "run_in": "revPBE+D3", "as_run": ["Our DFT code calculated the response to a field and the vibrations at Γ by perturbation theory in revPBE+D3, for the relaxed crystal, in its magnetic order."], "by_quantity": ["birefringence: revPBE+D3, of the electrons alone, at long wavelengths; in size", "refractive index: revPBE+D3, of the electrons alone, at long wavelengths"], "in_general": "Perturbation theory gives the electronic permittivity and, except in most magnets, the Born charges. Where it can't take the ground state's functional, another stands in. Harmonic vibrations give the ions' part. Against measurements, r²SCAN's electronic permittivity was typically 5% off (HSE06's 2%), at worst 31% high or 66% low, and the top frequency 3%. Across 120 crystals, r²SCAN's static permittivity was typically 4% off below 20, and 21% above. Our DFT code gives the electrons' response and force constants. A repeat uses VASP. Our own scripts take slopes where runs give only forces or Berry phases, impose symmetry and sum rules, find the modes, and apply Gonze and Lee's formulas."}, "notes": ["Our DFT code calculated the response to a field and the vibrations at Γ by perturbation theory in revPBE+D3, for the relaxed crystal, in its magnetic order."], "caution": "Some of these results are doubtful; see the notes after them.", "values": {"electronic_permittivity": 7.86, "static_permittivity": 28.8, "refractive_index": 2.804, "birefringence": 0.2, "lowest_optical_vibration_at_Γ_in_cm⁻¹": 140, "highest_vibration_at_Γ_without_the_longitudinal_shift_in_cm⁻¹": 638, "highest_vibration_at_Γ_with_the_longitudinal_shift_in_cm⁻¹": 672}, "structure": {"cell": {"a": 5.146, "c": 14.278}, "sites": [["Mn", "6c", 0, 0, 0.1374], ["Ti", "6c", 0, 0, 0.353], ["O", "18f", 0.0137, 0.3726, 0.9224]], "relaxed_in": "revPBE+D3", "starting_structure": "a measured one from the Crystallography Open Database"}, "notes_on_the_results": {"notes": ["Electronic permittivity ε∞, with the ions held: 8.23 in the plane of a and b and 7.12 along c, with a mean of 7.86. Well below the gap and above the vibrations, the mean gives a refractive index of 2.804, and the birefringence is 0.200, with the lower index for a field along c.", "Born charges in e, as means over directions: Mn +2.69, Ti +5.17 (principal values +3.64, +5.93 and +5.93), O −2.62 (principal values −3.90, −2.56 and −1.39).", "Static permittivity, with the ions free and the cell held: 30.8 in the plane of a and b and 24.9 along c, with a mean of 28.8. Of the 21.0 that the ions add to the mean, 6.96 comes from the vibration at 271 cm⁻¹ (kinetic energy 67% O, 23% Ti and 10% Mn), 4.72 from that at 174 cm⁻¹ (53% Mn and 45% O) and 3.04 from that at 195 cm⁻¹ (52% Mn, 25% O and 23% Ti). The polar vibrations' mean frequency, weighted by what each adds and taken over inverse squares, is 240 cm⁻¹.", "Optical vibrations at Γ, without the longitudinal shift, run from 140 to 638 cm⁻¹, and number 27. The lowest one's kinetic energy is 92% Mn, and the highest one's 94% O. With the field that a long polar wave brings, the highest frequency in any direction is 672 cm⁻¹, and that vibration's kinetic energy is 83% O and 17% Ti."], "on_the_method": {"caveats": ["D3's coefficients change steeply with this crystal's size, which may have given it a false cell, energy, modulus or magnetic order."]}}, "run_times": {"this_calculation": ["Our DFT code, revPBE+D3 DFPT Γ-point phonons, permittivity and Born charges with their ground state (10 atoms, 162 k-points, 648-point k-mesh for the field's response in a reduced basis, spin-polarised): 3.7 min on 16 vCPUs (AMD EPYC)."]}}